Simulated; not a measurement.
{"formula": "SrHfV2O8", "space_group": "C2/m", "property": "Seebeck coefficient against doping and temperature", "of": {"carriers": "electrons"}, "method": {"name": "Boltzmann equation at a constant relaxation time, on r²SCAN's bands with spin–orbit coupling", "program": "The DFT code and BoltzTraP2 26.3.1", "known_error": "In our only tests with gaps over 1 eV in r²SCAN, on three oxides and TiCoSb, whose gaps reach 2.2 eV, it fell short of all 14 measured coefficients, typically by a third."}, "notes": ["BoltzTraP2 interpolated the bands from 150 k-points that symmetry leaves distinct, and misses further points near the edges by about 1 meV.", "Each mass is that of one parabolic band with as many electrons and the same conductivity or Seebeck coefficient.", "While one sign of carrier conducts, the coefficient depends on how the relaxation time changes with energy, and not on its length. The second set of values has scattering in proportion to the density of states, which in doped crystals missed measurements by more, nearly always falling short, and sometimes had the wrong sign.", "The highest power factor is sought among the dopings of 10¹⁷ to 10²¹ per cm³ that give the coefficient the carriers' own sign, and leave the Fermi level within 0.5 eV of the gap.", "Doping only moves the Fermi level in the static crystal's bands, which is crude at 10²¹ per cm³. Phonon drag and polarons are left out, and whether the crystal can be so doped or so heated isn't calculated.", "The remaining notes are on the crystal's structure and ground state.", "In our tests on thirteen oxides of pentavalent V, the gap in r²SCAN was from 13% narrower than the measured one to 30% wider, and more often wider."], "caution": "Some of these results are doubtful; see the notes after them.", "structure": {"cell": {"a": 8.736, "b": 5.731, "c": 7.344, "beta": 91.18}, "sites": [["Sr", "2a", 0, 0, 0], ["Hf", "2c", 0, 0, 0.5], ["V", "4i", 0.366, 0, 0.7265], ["O", "4i", 0.2307, 0, 0.5578], ["O", "4i", 0.2875, 0, 0.9281], ["O", "8j", 0.025, 0.2449, 0.293]], "relaxed_in": "r²SCAN", "starting_structure": "a calculated one, made by putting other elements into a structure from the Materials Project or the Crystallography Open Database and relaxing it with the learned potential PET-OMat"}, "values": {"net_doping_per_cm3": [1e+18, 1e+19, 1e+20, 1e+21], "seebeck_coefficient_microvolt_per_K": {"300 K": [-548, -351, -169, -39], "600 K": [-638, -440, -246, -78], "900 K": [-688, -490, -294, -114]}, "seebeck_coefficient_with_scattering_by_density_of_states_microvolt_per_K": {"300 K": [-486, -290, -118, -21], "600 K": [-584, -386, -197, -36], "900 K": [-637, -439, -244, -61]}, "seebeck_coefficient_by_axis_microvolt_per_K": {"best conducting": {"300 K": [-551, -355, -173, -38], "600 K": [-640, -442, -248, -72], "900 K": [-686, -487, -291, -105]}, "second": {"300 K": [-552, -356, -174, -42], "600 K": [-645, -447, -254, -90], "900 K": [-699, -501, -305, -128]}, "third": {"300 K": [-514, -317, -127, 0], "600 K": [-582, -384, -188, -42], "900 K": [-639, -441, -246, -95]}}, "conductivity_over_relaxation_time_1e18_per_ohm_m_s": {"300 K": [0.021, 0.21, 2.0, 16], "600 K": [0.018, 0.18, 1.8, 14], "900 K": [0.015, 0.15, 1.4, 11]}, "conductivity_over_relaxation_time_by_axis_1e18_per_ohm_m_s": {"best conducting": {"300 K": [0.035, 0.34, 3.4, 28], "600 K": [0.031, 0.31, 3.0, 23], "900 K": [0.025, 0.25, 2.4, 18]}, "second": {"300 K": [0.022, 0.22, 2.2, 18], "600 K": [0.02, 0.2, 2.0, 16], "900 K": [0.017, 0.17, 1.7, 13]}, "third": {"300 K": [0.0063, 0.062, 0.52, 1.2], "600 K": [0.0037, 0.037, 0.33, 1.2], "900 K": [0.0023, 0.023, 0.21, 1.1]}}, "fermi_level_above_the_conduction_band_bottom_eV": {"300 K": [-0.1, -0.04, 0.04, 0.21], "600 K": [-0.26, -0.14, -0.01, 0.19], "900 K": [-0.45, -0.27, -0.08, 0.15]}, "conductivity_mass_in_electron_masses": {"300 K": [1.3, 1.3, 1.4, 1.8], "600 K": [1.5, 1.5, 1.6, 2.1], "900 K": [1.9, 1.9, 2.0, 2.6]}, "seebeck_mass_in_electron_masses": {"300 K": [1.5, 1.5, 1.6, 1.3], "600 K": [1.5, 1.5, 1.5, 1.4], "900 K": [1.5, 1.5, 1.5, 1.4]}, "highest_power_factor_over_relaxation_time_1e10_W_per_m_K2_s": {"300 K": 6.0, "600 K": 13, "900 K": 17}, "doping_at_that_power_factor_per_cm3": {"300 K": 2e+20, "600 K": 3e+20, "900 K": 4e+20}, "seebeck_coefficient_at_that_power_factor_microvolt_per_K": {"300 K": -138, "600 K": -165, "900 K": -179}, "gap_of_these_bands_eV": 3.47}, "ground_state": {"method": "r²SCAN", "program": "dft", "energy_above_hull_meV_per_atom": 1, "magnetic_order": "none"}, "notes_on_the_results": {"notes": ["The bands have a gap of 3.47 eV, against a gap of 3.47 eV without spin–orbit coupling.", "Within 0.3 eV of their bottom, the conduction bands have minima at Γ (one valley).", "The values without an axis are for grains of all orientations side by side. In so low a symmetry the axes are the conductivity's principal ones, which are found anew at each doping and temperature. It can conduct under 5% as well along the third as it does at best, so the coefficient there is of little use."]}, "run_times": {"this_property": ["r²SCAN+SOC single point with band energies, 2 runs (12 atoms, 48 k-points): 11 s (bands at 72 k-points) and 31 s (bands at 110 k-points) on 16 vCPUs.", "BoltzTraP2, band interpolation and Boltzmann transport (12 atoms, 13 bands, 150 irreducible k-points): 7 s on 4 vCPUs (AMD EPYC).", "BoltzTraP2, band interpolation and search for valleys (12 atoms, 13 bands, 150 irreducible k-points): 3 s on 4 vCPUs (AMD EPYC).", "Together these used 12 vCPU-minutes."]}}